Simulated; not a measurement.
{"formula": "Ni8Ge2As", "space_group": "Immm", "property": "orbital make-up of the electronic states", "method": {"name": "r²SCAN, with Löwdin's projections of the states", "program": "our DFT code", "known_error": "In our tests on 61 crystals, our DFT code and VASP agreed within 0.05 eV on a centre and 1 point on a share nine times in ten, but another choice of orbitals often changes a share by 10 to 60% of itself, and typically moves a centre by 0.1 eV, or by 0.3 for an early metal's d and 0.7 for a metal's p."}, "notes": ["Our DFT code projects the states on free atoms' orbitals, made orthogonal by Löwdin's method, and our own script averages over energy, so counts and shares are approximate.", "A shell's centre is the mean energy of the middle 80% of its filled states, over all its element's atoms, and its marks are the means around their 10% and 90% points. Its count includes its share of the bonds, so a formally empty shell has one too.", "Energies are from the Fermi level, and states are counted down to −12 eV, or −17 for Ge 4s, Ge 4p, As 4s and As 4p. A shell may have gaps between its marks, so its centre is a mean and needn't be a level. Weight in a distant band can pull a mark far out, and the centre too.", "Densities of states are of both spins, and are converged to about 5%, except beside narrow peaks and in dips. Those at the Fermi level are averaged over about 0.1 eV, so beside a steep edge they take in its tail.", "The rest of the states lies in shells that aren't named, such as most elements' outer s, or in no orbital, as between the atoms. Most metals' empty p shells aren't projected on, so their neighbours' counts and shares take in part of that weight."], "structure": {"cell": {"a": 3.666, "b": 6.464, "c": 10.764}, "sites": [["Ni", "4g", 0, 0.2949, 0], ["Ni", "4i", 0, 0, 0.1515], ["Ni", "8l", 0, 0.2342, 0.3377], ["Ge", "4j", 0.5, 0, 0.3205], ["As", "2b", 0, 0.5, 0.5]], "relaxed_in": "r²SCAN", "starting_structure": "a calculated one from the Alexandria database"}, "values": {"filled_shells": {"Ni 3d": {"electrons_per_atom": 8.9, "centre_eV": -2.02, "lower_mark_eV": -4.0, "upper_mark_eV": -0.7}, "Ge 4s": {"electrons_per_atom": 1.4, "centre_eV": -10.2, "lower_mark_eV": -11.5, "upper_mark_eV": -5.3}, "Ge 4p": {"electrons_per_atom": 3.2, "centre_eV": -4.72, "lower_mark_eV": -7.0, "upper_mark_eV": -1.8}, "As 4s": {"electrons_per_atom": 1.6, "centre_eV": -12.91, "lower_mark_eV": -13.8, "upper_mark_eV": -7.2}, "As 4p": {"electrons_per_atom": 3.8, "centre_eV": -5.7, "lower_mark_eV": -7.4, "upper_mark_eV": -2.6}}, "states_at_the_fermi_level_per_eV_per_atom": 0.5, "mean_states_per_eV_per_atom_in_ranges_from_the_fermi_level": {"−1.5 to 0 eV": 1.74, "−0.3 to 0 eV": 0.54, "0 to 0.3 eV": 0.55, "0 to 1.5 eV": 0.42}, "shares_at_the_fermi_level_percent": {"Ni 3d": 78, "As 4p": 7, "Ge 4p": 7, "Ge 4s": 1, "As 4s": 1, "the rest": 6}, "states_at_the_fermi_level_per_eV_per_atom_of_its_element": {"Ni 3d": 0.54, "Ge 4s": 0.037, "Ge 4p": 0.19, "As 4s": 0.032, "As 4p": 0.4}}, "ground_state": {"method": "r²SCAN", "program": "our DFT code", "energy_above_hull_meV_per_atom": 70, "magnetic_order": "none"}, "notes_on_the_results": {"notes": ["Within 1.5 eV of the Fermi level the density of states, per eV and atom and averaged over about 0.1 eV, is highest (2.99) at −1.10 eV. It stays above half of that from −2.03 to −0.83 eV, which reaches beyond those 1.5 eV. Within 1.5 eV of the Fermi level it is lowest (0.29) at +1.45 eV."]}, "run_times": {"this_property": ["Our DFT code, r²SCAN single point with density of states (11 atoms, 10×10×10 k-mesh, 19×19×19 k-mesh for the density of states): 91 s on 16 vCPUs (Intel Xeon)."]}}